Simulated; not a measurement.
{"formula": "HgCd3Te4", "space_group": "P-43m", "property": "point defect", "of": {"defect": "F on Te's site"}, "method": {"name": "r²SCAN+rVV10 supercell at one k-point, searched from several starting structures in PBEsol, corrected for its size, and set against HSE06's band edges", "program": "VASP 6.6.1, with our DFT code for the band edges and the permittivity, and pydefect 0.10.1 for the correction", "known_error": "Twenty donors' levels were 0.15 eV from measured ones on average, but the seven deeper than 0.1 eV were 0.4 off and the worst 1.4; formation energies were 0.5 eV off for Schottky and Frenkel pairs, nearly all in halides, and a like calculation of neutral oxygen vacancies was 0.8 eV off."}, "notes": ["Charges from +1 to −1 were calculated, in a supercell of 48 atoms whose images lie 11.3 Å apart. There, at one mean-value k-point, away from Γ, VASP relaxed ten defect structures with PBEsol, and then, with r²SCAN+rVV10, the best at each charge that the defect held. A relaxation stops, often at its first step in the second functional, once it is predicted to gain under 4 meV more in the first or 8 meV in the second, and that gain is counted. One that runs out of steps may have up to 50 meV left. The size correction (after Kumagai and Oba) uses a static permittivity of 13.2.", "F₂ is taken as no richer than at 1000 K and 1 bar, and all else is at 0 K.", "Only the nearest neighbours are listed, so longer bonds may be left out.", "The remaining notes are on the crystal's structure and ground state.", "The ground state's two gaps alone don't show whether spin–orbit coupling has inverted the bands.", "Without spin–orbit coupling, a narrow gap in r²SCAN+rVV10 of a compound of Sb, Te, Hg or Tl can be too wide as well as too narrow.", "With spin–orbit coupling a gap in r²SCAN+rVV10 is usually too narrow, unless the bands are inverted, so it needn't be nearer the real one than the gap without."], "caution": "Some of these results are doubtful; see the notes after them.", "values": {"host_band_gap_eV": 1.12, "stable_charges": [1, -1], "transition_levels": [{"charges": "+1/-1", "above_valence_band_eV": 0.8, "below_conduction_band_eV": 0.32}], "formation_energy_with_fermi_level_at_valence_band_top_eV": {"+1": 0.8, "-1": 2.39}, "formation_energy_with_fermi_level_in_mid_gap_eV": 1.36, "growth_for_these_energies": {"favours_the_defect": "most", "chemical_potentials_from_elements_at_0_K_eV": {"F": -3.44, "Te": -0.32}, "in_equilibrium_with": ["elemental Hg", "solid CdTe from the Materials Project", "solid CdF₂ from the Materials Project"]}}, "structure": {"cell": {"a": 6.519}, "sites": [["Hg", "1a", 0, 0, 0], ["Cd", "3c", 0, 0.5, 0.5], ["Te", "4e", 0.2506, 0.2506, 0.2506]], "relaxed_in": "r²SCAN+rVV10", "starting_structure": "an ordered model of a disordered alloy, made by putting other elements into a structure from the Materials Project or the Crystallography Open Database and relaxing it with the learned potential PET-OMat"}, "ground_state": {"method": "r²SCAN+rVV10", "program": "our DFT code", "energy_above_hull_meV_per_atom": 4, "magnetic_order": "none"}, "notes_on_the_results": {"notes": ["Aligned by the mean electrostatic potential, HSE06's valence-band top lies 0.21 eV below r²SCAN+rVV10's, and its conduction-band bottom 0.21 eV above r²SCAN+rVV10's, whose gap is 0.70 eV with the supercell's settings. These values leave out spin–orbit coupling, which narrows the ground state's gap by 0.26 eV. Unless it is said below, a deep level stays put while those edges move, so its depth changes by that edge's shift.", "The level (+1/−1) takes more than one electron at once (negative U), and there the charge 0 lies 0.32 eV higher by a hydrogen-like estimate.", "At a charge of +1, it has 3 Cd at 2.34 to 2.45 Å, where Te had 3 Cd at 2.82 Å and 1 Hg at 2.83 Å, and lies 0.6 Å off the site. At a charge of −1, it has 2 Cd at 2.21 Å and 1 Hg at 2.93 Å, where Te had 3 Cd at 2.82 Å and 1 Hg at 2.83 Å, and lies 1.3 Å off the site, and one Hg atom has moved 1.7 Å towards the defect's site.", "These energies put the crystal 4 meV per atom above its competing phases of other formulas, which is within the functional's error, so it is taken as level with them, which narrows the chemical potentials' range or fixes them.", "Another form of this crystal is 1 meV per atom lower, so this one may be unstable to a distortion that this supercell can't hold."]}, "run_times": {"this_property": ["Our DFT code, r²SCAN single point, 2 runs (8 atoms): 6 s (32 k-points) and 10 s (128 k-points) on 4 vCPUs (AMD EPYC).", "Our DFT code, r²SCAN single point with band energies, 3 runs (8 atoms, 5×5×5 k-mesh): from 9 s (bands at 2 k-points) to 16 s (bands at 36 k-points) on 4 vCPUs (AMD EPYC), summing to 35 s.", "Our DFT code, HSE06 single point (8 atoms, 54 k-points): 28 s on 16 vCPUs (AMD EPYC).", "Our DFT code, r²SCAN DFPT Γ-point phonons, permittivity and Born charges with their ground state (8 atoms, 128 k-points, 128-point k-mesh for the density and further k-points of its own for the field's response): 70 s on 16 vCPUs (AMD EPYC).", "pydefect, finite-size charge corrections, 10 runs: 2 to 4 s each on 4 vCPUs (AMD EPYC), summing to 26 s.", "Its runs, timed or not, include those on the perfect crystal, and any on an element, but not those behind its hull of competing phases."]}}